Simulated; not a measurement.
{"formula": "Ca3WO6", "space_group": "P2_1/c", "property": "core-level shift in X-ray photoemission", "of": {"line": "Ca 2p", "reference": "calcium, in space group 225"}, "method": {"name": "r²SCAN without spin–orbit coupling, with a core electron taken out of one atom in a supercell of 80 atoms, and the valence electrons relaxed (ΔSCF). Our own script subtracts the reference crystal's result", "program": "VASP 6.6.1, with our DFT code and pydefect 0.10.1 for a charged supercell's images", "known_error": "In our tests on 16 lines of oxides with a gap, 11 shifts were 0.4 to 1.5 eV above the measured ones, by 1.1 on average, and the others, which were Ti's and those of the narrow-gap Bi₂O₂Se, were up to 0.8 below them."}, "notes": ["The hole leaves the supercell charged. The screening part includes a correction of +0.51 eV for its periodic images, with the electrons' permittivity of 3.9 to 4.1 that our DFT code gives in r²SCAN.", "Counted from the valence band's top, as the known error's measurements of such crystals are too, a shift tells as much of that top as of the atom's charge. Counted from the Fermi level, as most spectra are, the line would lie higher by up to that top's real distance from the conduction band. The top is r²SCAN's, whose error differs between kinds of state, so a small shift between two crystals with unlike tops may be the functional's.", "The sites of Ca are numbered as the structure lists them, and a value without a site is the mean over its atoms.", "A positive shift is a higher binding energy than the reference's. The initial-state part is from the level's depth in the ground state, and the screening part is positive where the hole is screened less well than in the reference. Satellites, vibrations and surfaces are left out.", "The level's depth is from the crystal's own cell, and the screening part from two runs of the supercell with the same settings, with the hole and without. There the hole's atom is a species of its own, and the others may have softer PAW files.", "The reference was calculated at its measured structure.", "The remaining notes are on the crystal's structure and ground state.", "A real form can lie above another if it is made at high pressure or temperature. DFT can also misrank two forms, as r²SCAN puts rutile above anatase, and hcp Co above bcc.", "In a wide-gap oxide of Ti, V, Nb, Ta, Mo or W, the gap in r²SCAN is typically 0 to 15% below the measured edge of absorption, by our tests."], "caution": "The crystal's structure or ground state is in some doubt; see the notes after the results.", "structure": {"cell": {"a": 5.527, "b": 5.814, "c": 9.692, "beta": 124.47}, "sites": [["Ca", "2a", 0, 0, 0], ["Ca", "4e", 0.2265, 0.0585, 0.7431], ["W", "2d", 0.5, 0, 0.5], ["O", "4e", 0.1658, 0.1754, 0.4497], ["O", "4e", 0.2609, 0.7251, 0.4279], ["O", "4e", 0.3911, 0.0546, 0.2753]], "relaxed_in": "r²SCAN", "starting_structure": "a measured one from the Crystallography Open Database"}, "values": {"binding_energy_from_the_valence_band_top_eV": 343.74, "binding_energy_shift_eV": -2.46, "initial_state_part_eV": -4.96, "screening_part_eV": 2.5, "binding_energy_from_the_valence_band_top_by_site_eV": {"Ca1": 343.19, "Ca2": 344.01}, "binding_energy_shift_by_site_eV": {"Ca1": -3.01, "Ca2": -2.19}, "initial_state_part_by_site_eV": {"Ca1": -5.53, "Ca2": -4.68}, "screening_part_by_site_eV": {"Ca1": 2.52, "Ca2": 2.49}, "counted_from": "the valence band's top", "reference_counted_from": "the Fermi level"}, "ground_state": {"method": "r²SCAN", "program": "our DFT code", "energy_above_hull_meV_per_atom": 8, "magnetic_order": "none"}, "notes_on_the_results": {"notes": ["The remaining notes are on the crystal's structure and ground state.", "The crystal lies 8 meV per atom above another structure of this formula, one from the Materials Project in space group R-3."]}, "run_times": {"this_property": ["Our DFT code, r²SCAN DFPT permittivity and Born charges with their ground state (20 atoms, 36 k-points, 144-point k-mesh for the field's response in a reduced basis): 1.9 min on 16 vCPUs (AMD EPYC).", "pydefect, image-charge correction: 2 s on 4 vCPUs (AMD EPYC).", "Its runs, timed or not, include those on its reference."]}}